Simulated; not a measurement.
{"formula": "Fe3O4F2", "space_group": "C2/m", "property": "band gap", "method": {"name": "HSE06, without phonons or spin–orbit coupling", "program": "dft", "known_error": "In our tests on 44 magnetic insulators of 3d metals, HSE06 missed the measured gap, mostly an edge of absorption, by 0.7 eV on average, and was usually too wide."}, "notes": ["The least direct gap is taken within one spin.", "HSE06's band edges were sought on its k-mesh, at points where the ground state's bands lie at or near their edges, and where its own levels pointed to a narrower gap. So a place that symmetry doesn't fix is usually taken from those bands, and is only rough.", "HSE06 can hold up moments and open a false gap in a compound that is really a metal, as many with one d electron or a mixed valence are.", "Coordinates of k are in the reciprocal axes of the conventional cell.", "The remaining notes are on the crystal's structure and ground state.", "r²SCAN+U can choose the wrong magnetic order, or give one to a crystal that really has none."], "caution": "The crystal's structure or ground state is in some doubt; see the notes after the results.", "structure": {"cell": {"a": 9.168, "b": 6.27, "c": 7.379, "beta": 115.63}, "sites": [["Fe", "2a", 0, 0, 0], ["Fe", "2c", 0, 0, 0.5], ["Fe", "4i", 0.3179, 0, 0.3403], ["Fe", "4i", 0.3336, 0, 0.8297], ["O", "4g", 0, 0.2954, 0], ["O", "4i", 0.0952, 0, 0.2782], ["O", "8j", 0.1627, 0.1946, 0.6551], ["F", "4i", 0.2397, 0, 0.0355], ["F", "4i", 0.4421, 0, 0.6383]], "relaxed_in": "r²SCAN+U (U = 2.5 eV on Fe)", "starting_structure": "a calculated one from the Materials Project"}, "values": {"band_gap_eV": 1.27, "gap_type": "indirect", "valence_top_at": "zone-boundary point k = (0.5, 0.5, −0.5)", "conduction_bottom_at": "zone-boundary point k = (1, 0, 0)", "least_direct_gap_eV": 1.54, "least_direct_gap_at": "near k = (0, 0.6, 0.5)", "sizes_of_the_largest_moments_within_atomic_spheres_μB": {"Fe": 4.0, "O": 0.14}}, "ground_state": {"method": "r²SCAN+U", "program": "dft", "energy_above_hull_meV_per_atom": 97, "band_gap_eV": 0.32, "magnetic_order": "ferrimagnetic"}, "notes_on_the_results": {"notes": ["Both edges belong to the spin of the positive moments.", "The remaining notes are on the crystal's structure and ground state.", "Another structure of this formula, one from the Materials Project in space group Pnnm, lies 20 meV per atom below the crystal."]}, "run_times": {"this_property": ["HSE06 single point with band energies (18 atoms, 45 k-points, bands at 9 k-points, spin-polarised): 34 s on 16 vCPUs (AMD EPYC)."]}}